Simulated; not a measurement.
{"formula": "BaHf(AsO4)2", "space_group": "C2/m", "property": "Seebeck coefficient against doping and temperature", "of": {"carriers": "electrons"}, "method": {"name": "Boltzmann equation at a constant relaxation time, on r²SCAN's bands with spin–orbit coupling", "program": "The DFT code and BoltzTraP2 26.3.1", "known_error": "In our only tests with gaps over 1 eV in r²SCAN, on three oxides and TiCoSb, whose gaps reach 2.2 eV, it fell short of all 14 measured coefficients, typically by a third."}, "notes": ["BoltzTraP2 interpolated the bands from 180 k-points that symmetry leaves distinct, and misses further points near the edges by about 1 meV.", "Each mass is that of one parabolic band with as many electrons and the same conductivity or Seebeck coefficient.", "The values without an axis are for grains of all orientations side by side. In so low a symmetry the axes are the conductivity's principal ones, which are found anew at each doping and temperature.", "While one sign of carrier conducts, the coefficient depends on how the relaxation time changes with energy, and not on its length. The second set of values has scattering in proportion to the density of states, which in doped crystals missed measurements by more, nearly always falling short, and sometimes had the wrong sign.", "The highest power factor is sought among the dopings of 10¹⁷ to 10²¹ per cm³ that give the coefficient the carriers' own sign, and leave the Fermi level within 0.5 eV of the gap.", "Doping only moves the Fermi level in the static crystal's bands, which is crude at 10²¹ per cm³. Phonon drag and polarons are left out, and whether the crystal can be so doped or so heated isn't calculated.", "The remaining notes are on the crystal's structure and ground state.", "The gap in r²SCAN is typically 20 to 30% too narrow, by our tests."], "values": {"net_doping_per_cm3": [1e+18, 1e+19, 1e+20, 1e+21], "seebeck_coefficient_microvolt_per_K": {"300 K": [-544, -351, -175, -39], "600 K": [-637, -439, -245, -74], "900 K": [-680, -482, -285, -100]}, "seebeck_coefficient_with_scattering_by_density_of_states_microvolt_per_K": {"300 K": [-411, -223, -107, -28], "600 K": [-563, -367, -193, -53], "900 K": [-630, -432, -242, -73]}, "seebeck_coefficient_by_axis_microvolt_per_K": {"best conducting": {"300 K": [-558, -364, -181, -39], "600 K": [-642, -444, -249, -77], "900 K": [-685, -487, -290, -106]}, "second": {"300 K": [-547, -354, -176, -38], "600 K": [-637, -439, -245, -69], "900 K": [-677, -478, -281, -91]}, "third": {"300 K": [-493, -302, -146, -41], "600 K": [-614, -417, -230, -74], "900 K": [-668, -470, -276, -98]}}, "conductivity_over_relaxation_time_1e18_per_ohm_m_s": {"300 K": [0.036, 0.36, 3.3, 28], "600 K": [0.031, 0.31, 3.1, 27], "900 K": [0.029, 0.29, 2.9, 26]}, "conductivity_over_relaxation_time_by_axis_1e18_per_ohm_m_s": {"best conducting": {"300 K": [0.055, 0.55, 5.3, 46], "600 K": [0.051, 0.51, 5.0, 46], "900 K": [0.049, 0.48, 4.8, 44]}, "second": {"300 K": [0.037, 0.36, 3.4, 29], "600 K": [0.032, 0.32, 3.2, 27], "900 K": [0.03, 0.3, 2.9, 25]}, "third": {"300 K": [0.017, 0.16, 1.1, 8.2], "600 K": [0.011, 0.11, 0.98, 8.0], "900 K": [0.0092, 0.092, 0.89, 7.6]}}, "fermi_level_above_the_conduction_band_bottom_eV": {"300 K": [-0.08, -0.02, 0.05, 0.24], "600 K": [-0.24, -0.12, 0.01, 0.23], "900 K": [-0.42, -0.24, -0.05, 0.21]}, "conductivity_mass_in_electron_masses": {"300 K": [0.78, 0.79, 0.86, 1.0], "600 K": [0.9, 0.9, 0.92, 1.0], "900 K": [0.97, 0.97, 0.98, 1.1]}, "seebeck_mass_in_electron_masses": {"300 K": [1.5, 1.5, 1.7, 1.3], "600 K": [1.5, 1.5, 1.5, 1.3], "900 K": [1.4, 1.4, 1.4, 1.2]}, "highest_power_factor_over_relaxation_time_1e10_W_per_m_K2_s": {"300 K": 10, "600 K": 22, "900 K": 32}, "doping_at_that_power_factor_per_cm3": {"300 K": 1e+20, "600 K": 3e+20, "900 K": 4e+20}, "seebeck_coefficient_at_that_power_factor_microvolt_per_K": {"300 K": -150, "600 K": -162, "900 K": -168}, "gap_of_these_bands_eV": 4.9}, "structure": {"cell": {"a": 8.609, "b": 5.567, "c": 7.973, "beta": 93.61}, "sites": [["Ba", "2a", 0, 0, 0], ["Hf", "2c", 0, 0, 0.5], ["As", "4i", 0.3688, 0, 0.7162], ["O", "4i", 0.2328, 0, 0.5562], ["O", "4i", 0.3074, 0, 0.9091], ["O", "8j", 0.0194, 0.252, 0.3083]], "relaxed_in": "r²SCAN", "starting_structure": "a calculated one, made by putting other elements into a structure from the Materials Project or the Crystallography Open Database and relaxing it with the learned potential PET-OMat"}, "ground_state": {"method": "r²SCAN", "program": "dft", "energy_above_hull_meV_per_atom": 0, "magnetic_order": "none"}, "notes_on_the_results": {"notes": ["The bands have a gap of 4.90 eV, against a gap of 4.89 eV without spin–orbit coupling.", "Within 0.3 eV of their bottom, the conduction bands have minima at Γ (one valley) and at the zone-boundary point k = (1, 0, 0) (one valley, 0.04 eV higher). Here k is in the reciprocal axes of the conventional cell. Valleys with a barrier of under 15 meV between them count as one."]}, "run_times": {"this_property": ["r²SCAN+SOC single point with band energies, 3 runs (12 atoms, 48 k-points): from 10 s (bands at 14 k-points) to 34 s (bands at 128 k-points) on 16 vCPUs (Intel Xeon), summing to 69 s.", "BoltzTraP2, band interpolation and Boltzmann transport (12 atoms, 12 bands, 180 irreducible k-points): 6 s on 4 vCPUs (Intel Xeon).", "BoltzTraP2, band interpolation and search for valleys (12 atoms, 12 bands, 180 irreducible k-points): 3 s on 4 vCPUs (Intel Xeon).", "Together these used 19 vCPU-minutes."]}}